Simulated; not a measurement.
{"formula": "Gd3Y13O24", "space_group": "C2", "property": "Mössbauer parameters", "of": {"nucleus": "155Gd"}, "method": {"name": "r²SCAN", "program": "dft", "known_error": "In our tests its isomer shifts missed 17 measured ones by 0.02 mm/s on average, of a range of 0.7."}, "notes": ["The parameters are for atoms at rest. Velocities are for the γ ray of 86.5 keV. The coupling is eQVzz, for the ground level's tabulated quadrupole moment Q of +1270 mb (Stone, IAEA, INDC(NDS)-0833, 2021). A site's number counts its element's sites in the structure's order.", "The isomer shift is against a source in SmPd₃, from the density at the nucleus by a straight line that is fitted to the measured shifts of 17 sites. Thirteen of those sites are in closely related silicides, and none is in an oxide. In our tests on three metals, Vzz was 0.4 to 1.6 times the measured one.", "Spin–orbit coupling is left out, which can move the gradients at and beside Gd. In our tests it moved some heavy elements' by next to nothing, and Bi's in Bi₂Se₃ by over half.", "The gradients are those of the magnetic state, whose order, uneven filling of the orbitals or slight distortion can give a site a gradient or an asymmetry that the structure's symmetry forbids.", "The remaining notes are on the crystal's structure and ground state.", "The gap in r²SCAN is typically 20 to 30% too narrow, by our tests.", "r²SCAN can choose the wrong magnetic order, or give one to a crystal that really has none."], "caution": "The crystal's structure or ground state is in some doubt; see the notes after the results.", "values": {"sites": {"Gd1": {"isomer_shift_mm_per_s": 0.48, "quadrupole_coupling_mm_per_s": -5.96, "Vzz_1e21_V_per_m2": -13.5, "asymmetry": 0.48, "Vzz_axis": "at 46° to its shortest bond (to O)"}, "Gd2": {"isomer_shift_mm_per_s": 0.48, "quadrupole_coupling_mm_per_s": -6.58, "Vzz_1e21_V_per_m2": -15.0, "asymmetry": 0.52, "Vzz_axis": "at 45° to its shortest bond (to O)"}}, "mean_isomer_shift_mm_per_s": 0.48}, "structure": {"cell": {"a": 15.044, "b": 10.648, "c": 10.641, "beta": 134.94}, "sites": [["Gd", "2a", 0, 0, 0], ["Gd", "4c", 0.2178, 0.5314, 0.968], ["Y", "2a", 0, 0.4981, 0], ["Y", "2b", 0, 0.064, 0.5], ["Y", "2b", 0, 0.5648, 0.5], ["Y", "4c", 0.0017, 0.2825, 0.253], ["Y", "4c", 0.0014, 0.7808, 0.251], ["Y", "4c", 0.2179, 0.0319, 0.4684], ["Y", "4c", 0.2495, 0.7822, 0.7164], ["Y", "4c", 0.2497, 0.281, 0.7818], ["O", "4c", 0.0979, 0.411, 0.7054], ["O", "4c", 0.0978, 0.6519, 0.99], ["O", "4c", 0.0983, 0.9116, 0.4887], ["O", "4c", 0.1, 0.1533, 0.2111], ["O", "4c", 0.1281, 0.1422, 0.7789], ["O", "4c", 0.1291, 0.9189, 0.9773], ["O", "4c", 0.1302, 0.423, 0.2818], ["O", "4c", 0.13, 0.6408, 0.4784], ["O", "4c", 0.1387, 0.3776, 0.0193], ["O", "4c", 0.1389, 0.6848, 0.7581], ["O", "4c", 0.1411, 0.1825, 0.5215], ["O", "4c", 0.1432, 0.8797, 0.2647]], "relaxed_in": "r²SCAN", "starting_structure": "a calculated one from the Materials Project"}, "ground_state": {"method": "r²SCAN", "program": "dft", "energy_above_hull_meV_per_atom": 1, "magnetic_order": "ferrimagnetic", "kind_of_order_is_decided_in_this_method": false}, "notes_on_the_results": {"notes": ["No hyperfine field is given, since in our tests at Eu and Gd its contact part was 3 to 8 times the whole measured field.", "The remaining notes are on the crystal's structure and ground state.", "The magnetic order is undecided, since the lowest states are too close to rank with confidence."]}, "run_times": {"this_property": ["r²SCAN single point with electric field gradients (40 atoms, 72 k-points, spin-polarised): 3.1 min on 16 vCPUs (AMD EPYC)."]}}